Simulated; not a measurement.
{"formula": "SbP5", "space_group": "Cm", "property": "Raman spectrum", "method": {"name": "harmonic modes at Γ, from force constants by displacements in r²SCAN+rVV10, and Born charges and Raman tensors by perturbation theory in r²SCAN, with Placzek's formula for a powder's areas at 532 nm and 300 K, off resonance", "program": "The DFT code, with our own scripts for the modes, their symmetries and their areas", "known_error": "In our tests on 40 insulators, half of 110 measured Raman lines were met within 1.4%, and nine in ten within 7%; the line of largest area was the one that is measured strongest in 8 of 10 crystals (whose spectra we took from memory), and no efficiency was set against a measured one."}, "notes": ["Strongest means of largest area. Widths aren't calculated, and a narrow line may stand taller.", "Only a few kinds of bond are examined in naming a mode's motion, so it may also stretch others.", "Polar modes are given at their transverse frequencies, with only the Raman area that is scattered within about 15 cm⁻¹ of those. Their longitudinal and oblique waves scatter at other frequencies, and are left out of the lines, the total and the shares.", "Stability away from Γ wasn't calculated.", "The values leave out spin–orbit coupling.", "The remaining notes are on the crystal's structure and ground state.", "Without spin–orbit coupling, a narrow gap in r²SCAN+rVV10 of a compound of Sb, Te, Hg or Tl can be too wide as well as too narrow."], "caution": "Some of these results are doubtful; see the notes after them.", "values": {"lines_allowed_by_symmetry": 15, "strongest_line_cm-1": 275, "strongest_line_percent_of_area": 45, "strongest_line_efficiency_1e-9_per_cm_per_sr": 120000, "total_efficiency_1e-9_per_cm_per_sr": 260000, "lines": [{"frequency_cm-1": 62, "symmetry": "A′", "area_percent_of_strongest": 13, "kinetic_energy_and_motion": "P 66%, Sb 34%"}, {"frequency_cm-1": 92, "symmetry": "A″", "area_percent_of_strongest": "<1", "kinetic_energy_and_motion": "P 61%, Sb 39%"}, {"frequency_cm-1": 101, "symmetry": "A′", "area_percent_of_strongest": 63, "kinetic_energy_and_motion": "P 83%, Sb 17%"}, {"frequency_cm-1": 158, "symmetry": "A′", "area_percent_of_strongest": 16, "kinetic_energy_and_motion": "P 71%, Sb 29%"}, {"frequency_cm-1": 166, "symmetry": "A″", "area_percent_of_strongest": "<1", "kinetic_energy_and_motion": "P 99%"}, {"frequency_cm-1": 220, "symmetry": "A′", "area_percent_of_strongest": 17, "kinetic_energy_and_motion": "P 95%"}, {"frequency_cm-1": 275, "symmetry": "A′", "area_percent_of_strongest": 100, "kinetic_energy_and_motion": "P 90%"}, {"frequency_cm-1": 295, "symmetry": "A″", "area_percent_of_strongest": "<1", "kinetic_energy_and_motion": "P 84%, Sb 16%"}, {"frequency_cm-1": 342, "symmetry": "A′", "area_percent_of_strongest": 3, "kinetic_energy_and_motion": "P 85%"}, {"frequency_cm-1": 383, "symmetry": "A′", "area_percent_of_strongest": 2, "kinetic_energy_and_motion": "P 100%; stretches P–P"}, {"frequency_cm-1": 393, "symmetry": "A″", "area_percent_of_strongest": "<1", "kinetic_energy_and_motion": "P 100%; stretches P–P"}, {"frequency_cm-1": 404, "symmetry": "A″", "area_percent_of_strongest": 2, "kinetic_energy_and_motion": "P 100%; stretches P–P"}, {"frequency_cm-1": 440, "symmetry": "A′", "area_percent_of_strongest": 1, "kinetic_energy_and_motion": "P 99%; stretches P–P"}, {"frequency_cm-1": 452, "symmetry": "A′", "area_percent_of_strongest": 2, "kinetic_energy_and_motion": "P 100%; stretches P–P"}, {"frequency_cm-1": 457, "symmetry": "A′", "area_percent_of_strongest": 2, "kinetic_energy_and_motion": "P 100%; stretches P–P"}], "optical_modes_by_where_symmetry_allows_them": {"Raman and infrared": "10A′ + 5A″"}, "mean_electronic_permittivity": 12.06}, "structure": {"cell": {"a": 14.8, "b": 3.424, "c": 6.006, "beta": 113.41}, "sites": [["Sb", "2a", 0, 0, 0], ["P", "2a", 0.0287, 0, 0.5974], ["P", "2a", 0.32, 0, 0.1158], ["P", "2a", 0.3652, 0, 0.8025], ["P", "2a", 0.633, 0, 0.6382], ["P", "2a", 0.7139, 0, 0.0394]], "relaxed_in": "r²SCAN+rVV10", "starting_structure": "a calculated one from the Alexandria database"}, "ground_state": {"method": "r²SCAN+rVV10", "program": "dft", "energy_above_hull_meV_per_atom": 100, "magnetic_order": "none"}, "notes_on_the_results": {"notes": ["In the vibration at 275 cm⁻¹, with the largest move of an atom taken as 0.1 Å, the first-order changes of length include −0.01 to +0.03 Å for P–P (2.22 to 2.25 Å long, and changing most at 2.22) and −0.02 to +0.10 Å for Sb–P (2.54 to 2.62 Å long, and changing most at 2.62).", "For the three strongest lines, the sites with at least 15% of the kinetic energy are: P1 (71%) in the A′ line at 275 cm⁻¹; P2 (33%), P3 (29%) and Sb (17%) in the A′ line at 101 cm⁻¹; P2 (33%) and P5 (31%) in the A′ line at 220 cm⁻¹. An element's sites are numbered in the structure's order.", "With a least direct gap of only 0.88 eV in r²SCAN+rVV10, the Raman strengths are rough, and in our test a gap of 1.2 eV gave ZnO the wrong strongest line. They grow fast as a gap narrows, so any error in the gap shows in them, and a laser of 2.33 eV that is near the real gap, or above it, gives other strengths, by resonance."]}, "run_times": {"this_property": ["r²SCAN+rVV10 finite-difference Γ-point phonons with their ground state (6 atoms, 200 k-points): 31 s on 16 vCPUs (AMD EPYC).", "r²SCAN DFPT permittivity and Born charges with their ground state (6 atoms, 200 k-points, 720-point k-mesh for the density and further k-points of its own for the field's response): 58 s on 16 vCPUs (AMD EPYC).", "r²SCAN DFPT Raman tensors and χ⁽²⁾ with their ground state (6 atoms, 196 k-points, 3,240-point k-mesh for the density and further k-points of its own for the field's response): 9.1 min on 16 vCPUs (Intel Xeon).", "Together these used 2.8 vCPU-hours."]}}